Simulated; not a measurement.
{"property": "binding of a point defect to a dislocation", "host": "SiC", "host_structure": "zinc-blende", "dislocation": "perfect screw dislocation", "burgers_vector": "1/2⟨110⟩, 3.08 Å long", "line": "⟨110⟩", "form": "glide set, reconstructed with a double period, which in r²SCAN lies 0.05 eV/Å above the lowest form found", "defect": "interstitial Ni", "series": ["Interstitials at the perfect screw dislocation (glide set) in 3C-SiC, by defect", "Interstitial Ni at the dislocations of 3C-SiC, by dislocation"], "definition": "The defect's energy in the perfect crystal less that at its best place found at the core, each over the same cell without it, so that a positive value means attraction. The defect is defined by the atoms added and removed, and may take any shape. The main value has the Fermi level at the middle of each method's own gap, and on each side the charge that HSE06 makes stable there, among those found. The cores' own bands keep their filling.", "cell": "A periodic cell of 576 atoms, 12.3 Å long along the line, has two straight dislocations of opposite sign. Each lies 15 Å from the nearest other, and the cell was strained to cancel its mean stress, except along the line. They were begun undissociated, and the cell is too small for widely split partials. One dislocation takes the defect.", "method": "Plane-wave PAW DFT in our DFT code, at 0 K, with no vibrations or spin–orbit coupling. Every run has a cutoff of 330 eV (the middle of its fade, and below the program's default for many elements) and Gaussian smearing of 0.01 eV. r²SCAN relaxed the structures, at its own lattice. The values in HSE06 and a dielectric-dependent r²SCAN hybrid (15.3% exact exchange, which is 1/ε∞ in r²SCAN) are single points on those. Each supercell's energy follows our DFT code's search for lower electronic states, magnetic ones included. The reference is a perfect supercell of 576 atoms with the same length along the line. Forces are under 0.02 eV/Å, at the k-point (¼, ¼, ¼). Charged cells have Kumagai and Oba's correction, with r²SCAN's static permittivity (a mean of 9.8), and the two cells are aligned by the potential at the atoms farthest from the cores. A charge counts only where our own test finds its carriers bound to the defect, and not spread through the cell or along a core. A carrier that only a hybrid's own relaxation would trap is missed.", "search": "At the core the learned potential PET-OMat made 96 relaxations, from unlike hollows and other places and from random leaps. At each charge of the main search another learned potential relaxed 76 starts. In 160 more in all, the interstitial had changed places with a near atom. DFT relaxed 14 structures: the lowest of those, and at other charges its own lowest and some with a bond opened. The perfect crystal was searched likewise, with 4 in DFT.", "known_errors": "This kind of calculation missed its small check against measurements. In Si, r²SCAN binds neutral O 44% and neutral B 90% more strongly than measured, and neutral Au 53% more weakly, though measurements average over sites. A weaker check of sites, mostly against images of nitride alloys, passed with 9 of 10: in eight cases in GaN, AlN and diamond (four from one experiment) r²SCAN puts the solute on the observed side of the core, as its size alone would, and in GaN it picks the dislocation that gathers more Al, but not the one that gathers more Mg. Binding energies in other hosts, and the charge levels, are unchecked. In 15 repeats, a cell with 1.8 times the atoms changed r²SCAN's binding by 0.025 eV (3%) on average, and by up to 0.08 eV (20%) for a charged dopant in GaAs. In 5, a longer line changed it by 0.016 eV (1%) on average. In 29 random cases, two searches from different seeds, one twice as wide and neither with exchanges of atoms, gave main values within 0.05 eV in 25. For a vacancy and an interstitial in SiC they differed by 0.6 and 0.7 eV (19 and 66%). In 6 cases the energy at some charge differed by over 0.1 eV, so the other charges and the levels are less sure. On 67 bindings in 14 semiconductors, r²SCAN in VASP differed by 0.024 eV (2%) on average, and at most by 0.18 eV (43%), for Cu in InP. That leaves out five in which VASP ended in another spin state, and those in which it gave no value. In 58 tests of r²SCAN, PBEsol and RPBE on small cells, these settings gave forces within 0.5% of those at 600 eV with the default cores.", "charge": {"at_the_core": 0, "in_the_perfect_crystal": 0}, "binding_energy_eV": {"r²SCAN": 2.43, "HSE06": 2.33, "dielectric-dependent r²SCAN hybrid": 2.46}, "agreement": "All find attraction. They span 0.13 eV, or 5% of their mean size.", "by_charge": {"+2": {"r²SCAN at the core": "3 C + 3 Si at 1.93–2.40 Å, 0.0 μB, but not stable while the clean core is neutral, so the core itself may hold these carriers", "r²SCAN in the perfect crystal": "4 C + 6 Si at 1.93–2.32 Å, 2.0 μB, and metastable, as freeing carriers to a band gains 0.18 eV"}, "+1": {"r²SCAN at the core": "3 C + 2 Si at 1.93–2.33 Å, 1.0 μB", "r²SCAN in the perfect crystal": "4 C + 5 Si at 1.91–2.32 Å, 1.0 μB", "binding_eV": {"r²SCAN": 2.62, "HSE06": 2.33}}, "0": {"r²SCAN at the core": "3 C + 2 Si at 1.90–2.31 Å, 0.0 μB", "r²SCAN in the perfect crystal": "4 C + 6 Si at 1.98–2.26 Å, 0.0 μB", "binding_eV": {"r²SCAN": 2.43, "HSE06": 2.33}}, "−2": {"r²SCAN at the core": "leaves electrons in a band", "r²SCAN in the perfect crystal": "not calculated"}}, "charge_levels": {"about": "Transitions between the charges that count, in eV above the perfect crystal's valence edge, so with no shallow, hydrogen-like ones. HSE06 has only the charges that r²SCAN makes stable, or nearly so, in or near its gap, at the core or in the crystal. The core's are given only within the window in which the clean core stays neutral, as judged by the clean array's bands and by opening a bond to trap two carriers.", "r²SCAN": {"crystal's_gap": 1.72, "in_the_perfect_crystal": {"+1/0": 0.23}, "window": [0.28, 1.72], "at_the_core": {"+1/0": 0.43}, "binding_eV_with_the_Fermi_level_at_the_window's_ends": [2.57, 2.43]}, "HSE06": {"crystal's_gap": 2.23, "in_the_perfect_crystal": {"+1/0": 0.7}, "window": [0.49, 2.23], "at_the_core": {"+1/0": 0.71}, "binding_eV_with_the_Fermi_level_at_the_window's_ends": [2.33, 2.33]}}, "by_place": {"about": "r²SCAN's binding at each unlike place that it relaxed, with the charge 0 there and in the perfect crystal.", "columns": ["x from the core's middle (Å)", "y", "the clean site's volume (% over the crystal's)", "nearest atoms", "binding (eV)"], "rows": [[-0.8, -0.2, 5.2, "3 C + 2 Si at 1.90–2.31 Å", 2.43], [0.8, -0.2, 5.8, "3 C + 5 Si at 2.13–2.61 Å", 2.03], [0.8, -0.2, 1.9, "3 C + 4 Si at 1.99–2.44 Å", 1.56], [0.3, 1.7, 7.9, "3 C + 4 Si at 2.04–2.41 Å", 1.46]]}, "structures_in_r²SCAN": {"about": "Of the main states. Atoms are given in Å from the guest, with z along the line, and at the core y normal to {111}. The crystal's nearest neighbours are 1.89 Å apart. An interstitial's clean site is the six nearest atoms of the clean cell. A Löwdin charge depends on its basis, and suits only a comparison of the two places.", "clean_core": {"period_ang": 6.16, "in_6.16_ang_of_line": {"rings_of_3_4_5_or_7_atoms": {"5": 4, "7": 8}, "atoms_without_their_four_usual_neighbours": {"C bonded to 1 C and 3 Si": 2, "Si bonded to 3 C and 1 Si": 2}}, "shortest_and_longest_bonds_ang": {"Si–C": [1.82, 2.04], "C–C": [1.68, 1.68], "Si–Si": [2.52, 2.52]}, "least_and_greatest_bond_angle_deg": [89, 128]}, "at_the_core": {"ang_from_the_core's_middle": 0.8, "clean_site's_Voronoi_volume_percent_over_the_crystal's": 5.2, "electron's_potential_energy_at_the_clean_site_over_the_far_atoms'_eV": -0.22, "nearest_atoms": "3 C + 2 Si at 1.90–2.31 Å", "host_atoms_that_moved_over_0.3_bonds": 1, "Lowdin_charge_e": 0.76, "moment_added_to_the_cell_muB": 0.0, "atoms": ["Ni 0.00 0.00 0.00", "C 1.30 -0.11 -1.39", "C 1.28 -0.12 1.44", "C -1.65 0.11 -1.26", "Si 0.01 0.93 -2.07", "Si -0.04 0.88 2.14", "Si -1.55 -1.79 -0.82", "C -1.73 0.07 1.86", "Si 1.19 -1.93 1.29", "C -0.62 -2.47 0.89", "Si -2.58 0.75 0.26", "Si 1.19 -1.91 -1.79", "C 0.05 2.64 1.39", "Si 2.93 0.64 -1.16", "C 0.07 2.74 -1.79", "Si -1.57 -1.79 2.29", "C 2.10 -2.56 -0.20", "Si -0.83 3.24 -0.16", "C -0.62 -2.44 -2.24"]}, "in_the_perfect_crystal": {"nearest_atoms": "4 C + 6 Si at 1.98–2.26 Å", "host_atoms_that_moved_over_0.3_bonds": 0, "Lowdin_charge_e": 0.7, "moment_added_to_the_cell_muB": 0.0, "relaxation_volume_from_the_cell's_pressure_ang3": 8.5, "atoms": ["Ni 0.00 0.00 0.00", "C -0.94 0.66 -1.62", "C -0.94 0.66 1.62", "C 1.87 0.66 0.00", "C 0.00 -1.99 0.00", "Si 0.92 1.31 -1.60", "Si 0.92 1.31 1.60", "Si -0.92 -1.31 -1.60", "Si -0.93 -1.31 1.60", "Si 1.85 -1.31 0.00", "Si -1.85 1.31 0.00"]}}, "run_times": ["r²SCAN relaxation of the host alone in the dipole's cell, with a search for lower electronic states, in our DFT code (576 atoms): 334 s on 16 vCPUs (AMD EPYC).", "a search of a defect's sites and shapes, with the learned potential PET-OMat, 2 runs (576 atoms): 353 to 416 s each on 16 vCPUs (AMD EPYC, Intel Xeon).", "r²SCAN relaxation of the defect in the dipole's cell, with a search for lower electronic states, in our DFT code, 14 runs (577 atoms): 26 to 65 s each on one H100.", "relaxations with a learned potential, and not DFT, 14 runs (577 atoms): 7 to 27 s each on one shared H100.", "r²SCAN relaxation of the host after the guest has left, in the dipole's cell, with a search for lower electronic states, in our DFT code, 3 runs (576 atoms): 20 to 21 s each on one H100.", "HSE06 single point of the defect in the dipole's cell, with a search for lower electronic states, in our DFT code, 3 runs (577 atoms): 52 to 102 s each on one H100.", "HSE06 single point of the host alone in the dipole's cell, with a search for lower electronic states, in our DFT code (576 atoms): 31 s on one H100.", "r²SCAN relaxation of carriers that the clean core traps, in the dipole's cell, with a search for lower electronic states, in our DFT code, 4 runs (576 atoms): 308 to 1,838 s each on 16 vCPUs (AMD EPYC).", "HSE06 single point of carriers that the clean core traps, in the dipole's cell, with a search for lower electronic states, in our DFT code (576 atoms): 28 s on one H200.", "HSE06 single point of carriers that the clean core traps, in the dipole's cell, with a search for lower electronic states, in our DFT code (576 atoms): 31 s on one H100.", "dielectric-dependent r²SCAN hybrid single point of the defect in the dipole's cell, with a search for lower electronic states, in our DFT code (577 atoms): 90 s on one H100.", "dielectric-dependent r²SCAN hybrid single point of the host alone in the dipole's cell, with a search for lower electronic states, in our DFT code (576 atoms): 40 s on one H200.", "r²SCAN relaxation of the host alone in the perfect supercell, with a search for lower electronic states, in our DFT code (576 atoms): 245 s on 16 vCPUs (AMD EPYC).", "r²SCAN relaxation of the defect in the perfect supercell, with a search for lower electronic states, in our DFT code, 4 runs (577 atoms): 22 to 64 s each on one H100.", "HSE06 single point of the defect in the perfect supercell, with a search for lower electronic states, in our DFT code, 3 runs (577 atoms): 41 to 115 s each on one H100.", "HSE06 single point of the host alone in the perfect supercell, with a search for lower electronic states, in our DFT code (576 atoms): 29 s on one H200.", "dielectric-dependent r²SCAN hybrid single point of the defect in the perfect supercell, with a search for lower electronic states, in our DFT code (577 atoms): 48 s on one H100.", "dielectric-dependent r²SCAN hybrid single point of the host alone in the perfect supercell, with a search for lower electronic states, in our DFT code (576 atoms): 36 s on one H200."]}